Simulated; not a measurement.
{"formula": "SnSe", "space_group": "Cmcm", "property": "phonon spectrum", "method": {"name": "harmonic phonons by finite displacements in r²SCAN+rVV10", "program": "Our DFT code for the forces and phonopy 4.13 for the dynamical matrices, with our own scripts for the force constants, their interpolation and the sums", "known_error": "In our tests of r²SCAN, 11 of 136 crystals with a measured structure had an imaginary mode, and in 7 crystals whose lowest mode was at 20i to 73i cm⁻¹, VASP's lay within 9 cm⁻¹ of it. Those tests had phonopy's usual interpolation, and not this one, which hasn't been tested against measurement. It's least sure for the softest sound waves, which it can make too stiff or too soft, above all in layers, chains or molecules."}, "notes": ["The force constants are from frozen waves at 12 distinct wavevectors, on a superlattice that is at least 11 Å across.", "The LO–TO splitting is from Born charges and ε∞ found by perturbation theory in our DFT code with r²SCAN.", "The optical frequencies at Γ are without the shift of the longitudinal modes.", "The zone's boundary is listed only where a wave doubles the cell.", "A negative frequency is an imaginary one.", "Wavevectors q are in the reciprocal axes of the conventional cell. After ≡ comes the shortest equivalent one.", "The values leave out spin–orbit coupling.", "The remaining notes are on the crystal's structure and ground state.", "A real form can lie above another if it is made at high pressure or temperature. DFT can also misrank two forms, as r²SCAN puts rutile above anatase, and hcp Co above bcc."], "caution": "Some of these results are doubtful; see the notes after them.", "values": {"has_imaginary_modes": true, "most_imaginary_frequency_cm-1": -64, "most_imaginary_at": "Γ", "highest_frequency_cm-1": 196, "optical_frequencies_at_gamma_cm-1": [-64, -48, -18, 31, 71, 105, 105, 157, 171], "highest_longitudinal_frequency_at_gamma_cm-1": 195, "frequencies_at_zone_boundary_cm-1": {"q = (1, 0, 0) ≡ (0, 1, 0)": [-53, -32, -14, 15, 24, 41, 55, 74, 96, 103, 167, 196], "q = (1/2, 1/2, 1/2)": [-18, -18, 36, 36, 57, 57, 60, 60, 109, 109, 170, 170], "q = (1/2, 1/2, 0)": [54, 59, 62, 65, 110, 114, 122, 125, 137, 139, 170, 177], "q = (0, 0, 1/2)": [55, 55, 60, 60, 112, 112, 127, 127, 139, 139, 169, 169], "q = (1, 0, 1/2) ≡ (0, 1, 1/2)": [57, 57, 60, 60, 112, 112, 124, 124, 135, 135, 175, 175]}, "dispersion_cm-1": {"(ζ, 0, 0)": {"ζ = 0": [-64, -18, 0, 0, 0, 31, 71, 105, 105, 156, 157, 171], "ζ = 1/4*": [-12, 31, 53, 63, 69, 77, 82, 119, 121, 150, 162, 172], "ζ = 1/2": [52, 59, 65, 65, 109, 114, 123, 125, 135, 142, 166, 179], "ζ = 3/4*": [37, 38, 39, 56, 78, 79, 90, 115, 116, 121, 166, 190], "ζ = 1": [-53, -32, -14, 15, 24, 41, 55, 74, 96, 103, 167, 196]}, "(0, ζ, 0)": {"ζ = 0": [-64, -48, -18, 0, 0, 0, 31, 71, 105, 105, 171, 195], "ζ = 1/4*": [-61, -48, -16, 9, 14, 21, 30, 71, 104, 104, 170, 195], "ζ = 1/2": [-53, -50, 5, 17, 26, 26, 39, 72, 101, 104, 169, 196], "ζ = 3/4*": [-52, -41, 13, 15, 22, 36, 51, 73, 97, 103, 168, 196], "ζ = 1": [-53, -32, -14, 15, 24, 41, 55, 74, 96, 103, 167, 196]}, "(0, 0, ζ)": {"ζ = 0": [-48, -18, 0, 0, 0, 31, 71, 105, 105, 146, 157, 171], "ζ = 1/8*": [-35, 16, 17, 35, 37, 53, 71, 110, 111, 144, 159, 171], "ζ = 1/4*": [30, 33, 41, 59, 72, 80, 85, 122, 122, 141, 163, 171], "ζ = 3/8*": [46, 53, 55, 60, 101, 106, 106, 130, 132, 141, 166, 170], "ζ = 1/2": [55, 55, 60, 60, 112, 112, 127, 127, 139, 139, 169, 169]}}, "density_of_states": {"bin_width_cm-1": 10, "percent_of_modes": [0, 1, 2, 5, 9, 14, 6, 4, 5, 6, 8, 7, 8, 5, 1, 0, 7, 7, 2, 1], "percent_imaginary": 3.3}, "mean_frequency_cm-1": null, "zero_point_energy_meV_per_atom": null, "vibrational_entropy_J_per_K_mol_atoms": null, "isochoric_heat_capacity_J_per_K_mol_atoms": null}, "structure": {"cell": {"a": 4.249, "b": 11.787, "c": 4.224}, "sites": [["Sn", "4c", 0, 0.1252, 0.25], ["Se", "4c", 0, 0.3547, 0.25]], "relaxed_in": "r²SCAN+rVV10", "starting_structure": "a measured one from the Crystallography Open Database"}, "ground_state": {"method": "r²SCAN+rVV10", "program": "our DFT code", "energy_above_hull_meV_per_atom": 20, "magnetic_order": "none"}, "notes_on_the_results": {"notes": ["For the interpolation, each force constant, apart from the dipoles' part, which is summed by Ewald's method, is shared among its pair's periodic images, with weights that fall as the seventh power of their distance, and the shares are then adjusted to meet Born and Huang's conditions of rotational invariance and zero stress. That leaves the modes at the superlattice's own wavevectors as they were calculated.", "There are imaginary modes at 7 of the 12 wavevectors that were calculated. The lowest calculated mode is 64i cm⁻¹ at Γ. It has 60% of its kinetic energy on Se and 40% on Sn, and moves the atoms mostly along c. Se moves furthest. So the crystal would distort at 0 K, unless zero-point motion prevents it. Heat can make such a structure stable, which harmonic phonons can't show.", "The sums over the modes don't count as values, since they need every mode to be real. With every imaginary mode, which is 3.3% of all, taken as a real one of the same size, the sums over the zone give a mean frequency of 93 cm⁻¹, a zero-point energy of 17.3 meV per atom, and at 298 K an entropy of 49.2 and a heat capacity of 24.4 J/(K·mol of atoms).", "The dispersion's lines are in the reciprocal axes of the conventional cell, and run from Γ up to the wave that doubles the primitive cell. A point with * is interpolated, which is least sure for the lowest branches, and can make a real mode imaginary, or an imaginary one real. At ζ = 0 the longitudinal modes have their shift for that direction.", "The remaining notes are on the crystal's structure and ground state.", "The crystal lies 20 meV per atom above another structure of this formula, one from the Materials Project in space group Pnma.", "In r²SCAN+rVV10, a gap as narrow as this crystal's is often half the real one, or less."]}, "run_times": {"this_property": ["Our DFT code, r²SCAN+rVV10 single point (4 atoms, 768 k-points): 16 s on 4 vCPUs (AMD EPYC).", "Our DFT code, r²SCAN+rVV10 single point, 42 runs: from 9 s (4 atoms, 768 k-points) to 54 s (16 atoms, 192 k-points) on 16 vCPUs (AMD EPYC), summing to 22 min.", "Our DFT code, r²SCAN DFPT permittivity and Born charges with their ground state (4 atoms, 420 k-points, 990-point k-mesh for the density and further k-points of its own for the field's response): 55 s on 16 vCPUs (AMD EPYC).", "phonopy, phonon spectrum and thermal properties from given force constants (4 atoms): 2 s on 4 vCPUs (AMD EPYC).", "phonopy, phonon spectrum and thermal properties from given force constants (4 atoms): 3 s on 1 vCPU (Intel Xeon).", "phonopy, phonon density of states from given force constants (4 atoms): 1 s on 1 vCPU (Intel Xeon).", "phonopy, phonon dispersion from given force constants (4 atoms): 1 s on 1 vCPU (Intel Xeon).", "Together these used 6.1 vCPU-hours."]}}